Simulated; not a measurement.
{"formula": "K2(NH3)H2", "space_group": "Cm", "property": "band gap", "method": {"name": "HSE06, without phonons or spin–orbit coupling, but for the values that name the coupling", "program": "dft", "known_error": "In our tests on crystals other than halides to which it gave 4 to 6 eV, HSE06 missed 14 measured band gaps by 0.4 eV on average, nearly always too narrow, and 28 edges of absorption by as much, either way."}, "notes": ["Coordinates of k are in the reciprocal axes of the conventional cell."], "values": {"band_gap_eV": 4.54, "gap_type": "indirect", "valence_top_at": "zone-boundary point k = (1, 0, −0.5)", "conduction_bottom_at": "zone-boundary point k = (1, 0, 0)", "least_direct_gap_eV": 4.57, "least_direct_gap_at": "zone-boundary point k = (1, 0, −0.5)", "band_gap_with_spin_orbit_eV": 4.54}, "structure": {"cell": {"a": 9.609, "b": 4.512, "c": 5.52, "beta": 93.65}, "sites": [["K", "2a", 0, 0, 0], ["K", "2a", 0.3319, 0, 0.4947], ["N", "2a", 0.663, 0, 0.8474], ["H", "2a", 0.3129, 0, 1.0017], ["H", "2a", 0.6367, 0, 0.6662], ["H", "2a", 1.0062, 0, 0.4899], ["H", "4b", 0.2227, 0.3147, 0.8914]], "relaxed_in": "r²SCAN+rVV10", "starting_structure": "a calculated one from the Alexandria database"}, "ground_state": {"method": "r²SCAN+rVV10", "program": "dft", "energy_above_hull_meV_per_atom": 28, "band_gap_eV": 3.72, "magnetic_order": "none"}, "notes_on_the_results": {"notes": ["Spin–orbit coupling doesn't change the gap in r²SCAN on this structure, and so is taken not to change HSE06's."]}, "run_times": {"this_property": ["HSE06 single point with band energies (8 atoms, 48 k-points, bands at 5 k-points): 8 s on 16 vCPUs (Intel Xeon).", "r²SCAN single point, 2 runs (8 atoms): 8 s (90 k-points) and 16 s (320 k-points) on 4 vCPUs (Intel Xeon).", "r²SCAN single point with band energies, 3 runs (8 atoms, 90 k-points): from 8 s (bands at 15 k-points) to 13 s (bands at 168 k-points) on 4 vCPUs (Intel Xeon), summing to 30 s.", "r²SCAN+SOC single point with band energies (8 atoms, 90 k-points, with a search for the band edges over many further k-points): 13 s on 16 vCPUs (Intel Xeon).", "Together these used 9.2 vCPU-minutes.", "Of these, the runs added for a study of the band edges with spin–orbit coupling (methods run: r²SCAN, r²SCAN+SOC) used 7.1 vCPU-minutes.", "A calculation may also rest on runs that weren't added for it."]}}